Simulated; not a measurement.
{"formula": "AgZnGaS3", "space_group": "Cm", "property": "surface energy and band edges", "of": {"face": "(1 0 0)", "terminations": ["AgS, with Ga at 1.91 Å beneath it as cut", "Zn, with S at 0.17 Å beneath it as cut"]}, "method": {"name": "r²SCAN on a slab", "program": "dft"}, "notes": ["The cut breaks 4.6 Ag–S (2.54 Å) and 4.6 Zn–S (2.29 Å) bonds per nm², for the two new faces together.", "The slab's two sides differ, so its energy and stress are their means, and any pair of numbers is in the order of the terminations.", "The slab is bare and stoichiometric. A learned potential (PET-OMat) chose its cut.", "The remaining notes are on the crystal's structure and ground state.", "r²SCAN puts Cu's and Ag's filled d levels too high, so such a compound's gap is typically 0.6 to 1.1 eV too narrow, and can close."], "caution": "Some of these results are doubtful; see the notes after them.", "values": {"mean_surface_energy_J_per_m2": null, "ionisation_energy_eV": null, "electron_affinity_eV": null}, "structure": {"cell": {"a": 12.933, "b": 3.798, "c": 5.666, "beta": 115.86}, "sites": [["Ag", "2a", 0, 0, 0], ["Zn", "2a", 0.3326, 0, 0.3155], ["Ga", "2a", 0.6638, 0, 0.6643], ["S", "2a", 0.1777, 0, 0.4378], ["S", "2a", 0.4986, 0, 0.6981], ["S", "2a", 0.8182, 0, 0.0662]], "relaxed_in": "r²SCAN", "starting_structure": "a calculated one, made by putting other elements into a structure from the Materials Project or the Crystallography Open Database and relaxing it with the learned potential PET-OMat", "slab": {"atoms": 24, "thickness_A": 23.3, "surface_cell": {"a": 3.8, "b": 5.67, "gamma": 90.0}}}, "ground_state": {"method": "r²SCAN", "program": "dft", "energy_above_hull_meV_per_atom": 22, "magnetic_order": "none"}, "notes_on_the_results": {"notes": ["As cut, the slab has an electric field inside, from a polar cut or from charge that passes between its sides, and it wasn't relaxed. Another termination of this face needn't have one. Such a field tilts a slab's levels, and makes its energy depend on its thickness. So its figures are unreliable, and none is given as a value."], "on_the_method": {"known_error": "None applies, since it gives no value."}}, "run_times": {"this_property": ["The learned potential PET-OMat, first guess at the structure, which DFT may not use (6 atoms): 8 s on 4 vCPUs (Intel Xeon).", "The learned potential PET-OMat, screening and relaxations of candidate slabs, 5 runs (at most 128 atoms): from 41 s (1 face) to 2.3 min (14 faces) on 16 vCPUs, summing to 5.8 min.", "r²SCAN relaxation in a fixed cell (36 atoms, 6 k-points, cell with vacuum, 5 steps): 55 s on 4 vCPUs (Intel Xeon 6975P-C).", "r²SCAN relaxation in a fixed cell (54 atoms, 6 k-points, cell with vacuum, 5 steps): 38 s on 16 vCPUs (AMD EPYC).", "r²SCAN single point, 10 runs: from 6 s (6 atoms, 104 k-points) to 95 s (24 atoms, 24 k-points, cell with vacuum) on 4 vCPUs, summing to 5.4 min.", "r²SCAN single point, 14 runs: from 26 s (36 atoms, 12 k-points, cell with vacuum) to 4.4 min (72 atoms, 50 k-points, cell with vacuum) on 16 vCPUs (AMD EPYC), summing to 18 min.", "r²SCAN single point with band energies (54 atoms, 8 k-points, bands at 22 k-points, cell with vacuum): 74 s on 16 vCPUs (AMD EPYC).", "r²SCAN single point with band energies, 2 runs (6 atoms, bands at 1 k-point): 10 s (135 k-points) and 13 s (72 k-points) on 4 vCPUs (AMD EPYC).", "HSE06 single point with band energies (6 atoms, 135 k-points, bands at 1 k-point): 27 s on 16 vCPUs (AMD EPYC).", "HSE06 single point (36 atoms, 6 k-points, cell with vacuum): 9.9 min on 16 vCPUs (AMD EPYC).", "Together these used 10 vCPU-hours.", "These runs were for 6 cuts of its faces together."]}}